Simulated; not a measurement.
{"formula": "Zr3Ru5B2", "space_group": "P4/mbm", "property": "Bader charges", "method": {"name": "r²SCAN, with Bader's analysis of the density", "program": "our DFT code", "known_error": "In our tests on over 100 crystals, our DFT code's and VASP's mean charges of an element differed by 0.01 e in the median, and by about 0.3 e at most, in perchlorates, where our DFT code's match a calculation with all the electrons."}, "notes": ["Sites are numbered by element in the order of the structure's list, and are given only where an element's atoms differ by 0.05 e or more.", "A Bader charge is not an oxidation state: in a salt it's usually smaller, and in an alloy it also counts how the atoms share the space.", "Our own script averages the atoms' charges, and gives any maximum of the density on a bond between two like atoms of a non-metal or metalloid to those atoms.", "Electrons between the atoms, as in an electride, count as an atom's unless the density has a maximum there."], "values": {"mean_charges_e": {"Zr": 1.62, "Ru": -0.84, "B": -0.33}, "charges_of_unlike_sites_e": {"Zr1": 1.48, "Zr2": 1.69, "Ru1": -0.53, "Ru2": -0.92}, "mean_basin_volumes_Å3": {"Zr": 12.6, "Ru": 17.5, "B": 8.0}}, "structure": {"cell": {"a": 9.499, "c": 3.128}, "sites": [["Zr", "2a", 0, 0, 0], ["Zr", "4g", 0.1748, 0.6748, 0], ["Ru", "2c", 0, 0.5, 0.5], ["Ru", "8j", 0.0728, 0.2211, 0.5], ["B", "4g", 0.3783, 0.8783, 0]], "relaxed_in": "r²SCAN", "starting_structure": "a calculated one from the Alexandria database"}, "ground_state": {"method": "r²SCAN", "program": "our DFT code", "energy_above_hull_meV_per_atom": 0, "magnetic_order": "none"}, "run_times": {"this_property": ["Our DFT code, r²SCAN single point with Bader charges (20 atoms, 324 k-points): 26 s on 16 vCPUs (AMD EPYC)."]}}